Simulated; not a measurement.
{"formula": "Ni", "space_group": "R-3m", "property": "Bader charges", "method": {"name": "r²SCAN, with Bader's analysis of the density", "program": "our DFT code", "known_error": "In our tests on over 100 crystals, our DFT code's and VASP's mean charges of an element differed by 0.01 e in the median, and by about 0.3 e at most, in perchlorates, where our DFT code's match a calculation with all the electrons."}, "notes": ["Sites are numbered by element in the order of the structure's list, and are given only where an element's atoms differ by 0.05 e or more.", "A Bader charge is not an oxidation state: in a salt it's usually smaller, and in an alloy it also counts how the atoms share the space.", "Our own script averages the atoms' charges, and gives any maximum of the density on a bond between two like atoms of a non-metal or metalloid to those atoms.", "Electrons between the atoms, as in an electride, count as an atom's unless the density has a maximum there.", "The remaining notes are on the crystal's structure and ground state.", "r²SCAN can give a metal moments that are too large, or that the real one lacks, and can choose the wrong order."], "caution": "The crystal's structure or ground state is in some doubt; see the notes after the results.", "values": {"mean_charges_e": {"Ni": 0.0}, "charges_of_unlike_sites_e": {"Ni1": 0.04, "Ni2": -0.02}, "mean_basin_volumes_Å3": {"Ni": 10.6}}, "structure": {"cell": {"a": 2.458, "c": 18.169}, "sites": [["Ni", "3a", 0, 0, 0], ["Ni", "6c", 0, 0, 0.2226]], "relaxed_in": "r²SCAN", "starting_structure": "a calculated one from the Alexandria database"}, "ground_state": {"method": "r²SCAN", "program": "our DFT code", "energy_above_hull_meV_per_atom": 20, "magnetic_order": "ferromagnetic"}, "notes_on_the_results": {"notes": ["The remaining notes are on the crystal's structure and ground state.", "Another structure of this formula, a measured one (COD 9013024) in space group Fm-3m, lies 20 meV per atom below the crystal."]}, "run_times": {"this_property": ["Our DFT code, r²SCAN single point with Bader charges (3 atoms, 8,192 k-points, spin-polarised): 91 s on 4 vCPUs (AMD EPYC)."]}}